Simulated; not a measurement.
{"material": "amorphous Hf₀.₇Si₀.₃O₂ on monolayer MoSe₂", "family": "amorphous insulators on monolayer channels", "design": {"channel": "MoSe2", "host": "Hf", "guest": "Si", "share": 0.3, "nitrogen": 0}, "what": "one cell of amorphous Hf₀.₇Si₀.₃O₂", "formula": "Hf24O68Si10", "method": "Quenched from the melt with the learned potential PET-MAD, which also gave the vibrations, and relaxed with its cell in r²SCAN (our DFT code). The gap with vibrations is from one snapshot, so its difference from the gap at rest is noisy. A gap is at Γ. It passes over one filled level for every 20 anions, and up to as many empty ones that are spread over fewer than ten atoms. The optical permittivity is from r²SCAN in VASP.", "check_against_measurements": {"summary": "This method failed its check, against 20 barriers for holes by photoemission on MoS₂ and WS₂ of one or more layers. A change of insulator was 1.31 eV off (root mean square), where 0.5 was allowed and predicting no change gives 1.28. The values were 1.0 eV off, and the worst, one each of TiO₂ and ZnO, 2.5 eV. Three changes of channel on silica were 0.95 eV off, against 0.57. Six conduction edges by internal photoemission were from 0.4 eV too low to 1.4 eV too high. These figures are from before hydrogen was tethered to the anions in the melt. The channel's gap, which the barrier for electrons subtracts, is unchecked, as are the density, the permittivity and the bonds.", "properties": {}}, "caveats": ["By our own rule, a cell is partly crystallised if its cations' strongest Bragg peak is over half a perfect crystal's. Glassy ones have 0.15 to 0.4 of it, and some lie between.", "The hybrid's gaps of these glasses can miss those of real films by about 2 eV either way. Silica's is 9.9 eV against a measured 8.9 (Afanas'ev and Stesmans, 2000)."], "quench_ps": 13.8, "partly_crystallised": false, "density_g_cm3": 6.48, "optical_permittivity_zz": 3.306, "gap_ev": {"r2scan": 4.589, "hse06": 5.678, "dielectric_dependent_pbe0": 6.931, "dielectric_dependent_pbe0_with_vibrations": 7.068}, "cations": {"Hf": {"anions_around": 5.875, "median_bond_angstrom": 2.089}, "Si": {"anions_around": 4.0, "median_bond_angstrom": 1.632}}, "largest_force_left_ev_angstrom": 0.021, "structure_from_learned_potential": {"lattice_angstrom": [[11.358, 0.0, 0.0], [0.0, 11.358, 0.0], [0.0, 0.0, 11.358]], "sites_fractional": [["Hf", 0.9472, 0.199, 0.0738], ["Hf", 0.7168, 0.4279, 0.0526], ["O", 0.1261, 0.5514, 0.339], ["O", 0.5659, 0.3273, 0.0551], ["Si", 0.0532, 0.0255, 0.5865], ["O", 0.8775, 0.4171, 0.7112], ["O", 0.4227, 0.8338, 0.5151], ["Hf", 0.114, 0.9832, 0.1428], ["O", 0.8852, 0.6718, 0.7443], ["O", 0.6164, 0.9142, 0.6839], ["Hf", 0.9982, 0.1522, 0.3736], ["O", 0.7231, 0.7421, 0.0722], ["O", 0.6085, 0.0623, 0.9104], ["Si", 0.6035, 0.6946, 0.1367], ["Si", 0.2657, 0.3644, 0.631], ["Hf", 0.487, 0.6854, 0.4053], ["O", 0.6782, 0.3426, 0.5402], ["O", 0.0478, 0.8229, 0.1879], ["O", 0.2517, 0.6554, 0.1648], ["O", 0.3299, 0.4512, 0.2361], ["Hf", 0.5692, 0.0778, 0.7012], ["O", 0.1451, 0.1733, 0.0884], ["O", 0.1842, 0.7869, 0.443], ["O", 0.2358, 0.673, 0.6706], ["O", 0.1633, 0.4436, 0.5717], ["O", 0.1405, 0.2562, 0.328], ["O", 0.7983, 0.5527, 0.9418], ["O", 0.3014, 0.2206, 0.6051], ["Hf", 0.2011, 0.2091, 0.9153], ["O", 0.922, 0.2897, 0.2636], ["Si", 0.254, 0.5672, 0.274], ["Hf", 0.0072, 0.888, 0.8627], ["O", 0.3975, 0.0178, 0.701], ["Hf", 0.5145, 0.1616, 0.0279], ["Si", 0.7537, 0.0555, 0.8821], ["O", 0.1501, 0.7868, 0.8588], ["O", 0.5447, 0.1224, 0.5399], ["O", 0.3939, 0.242, 0.188], ["O", 0.0191, 0.2637, 0.9142], ["Si", 0.2143, 0.465, 0.8856], ["Hf", 0.1786, 0.6176, 0.5185], ["O", 0.3852, 0.8203, 0.2953], ["O", 0.3813, 0.0727, 0.3609], ["O", 0.9828, 0.9676, 0.4731], ["Hf", 0.347, 0.796, 0.1298], ["O", 0.0778, 0.5019, 0.8776], ["O", 0.7467, 0.1342, 0.7573], ["O", 0.8842, 0.3672, 0.0625], ["O", 0.9686, 0.0748, 0.2078], ["O", 0.5986, 0.7243, 0.2756], ["Hf", 0.9835, 0.4582, 0.2669], ["O", 0.8925, 0.4503, 0.4364], ["Hf", 0.5155, 0.4095, 0.2343], ["Hf", 0.9272, 0.4194, 0.8871], ["O", 0.5448, 0.2593, 0.7206], ["O", 0.1918, 0.1091, 0.7741], ["Hf", 0.8868, 0.7379, 0.1516], ["O", 0.5292, 0.5157, 0.3666], ["O", 0.1518, 0.9793, 0.3221], ["Hf", 0.7842, 0.7179, 0.8753], ["O", 0.2731, 0.9414, 0.0861], ["O", 0.7328, 0.6077, 0.5667], ["O", 0.5263, 0.264, 0.356], ["O", 0.0401, 0.0086, 0.9789], ["O", 0.0463, 0.1609, 0.5502], ["O", 0.2498, 0.3716, 0.9883], ["O", 0.9301, 0.7666, 0.9736], ["Hf", 0.8928, 0.5627, 0.5978], ["Si", 0.2574, 0.71, 0.8071], ["Hf", 0.0254, 0.83, 0.3756], ["O", 0.2404, 0.365, 0.7763], ["O", 0.3637, 0.1571, 0.9516], ["O", 0.6233, 0.4772, 0.7281], ["O", 0.3223, 0.6131, 0.3949], ["O", 0.0103, 0.9625, 0.7037], ["O", 0.5174, 0.6517, 0.5878], ["O", 0.2872, 0.5863, 0.8792], ["O", 0.1028, 0.4264, 0.1493], ["O", 0.631, 0.7018, 0.7692], ["O", 0.7453, 0.3396, 0.8966], ["Hf", 0.7125, 0.3245, 0.7292], ["Hf", 0.7737, 0.3251, 0.3892], ["Hf", 0.3008, 0.9259, 0.416], ["Si", 0.4634, 0.1524, 0.2814], ["O", 0.4985, 0.756, 0.0632], ["O", 0.6982, 0.3778, 0.2339], ["O", 0.008, 0.6672, 0.5133], ["O", 0.3777, 0.7855, 0.8146], ["O", 0.389, 0.4168, 0.5849], ["O", 0.8087, 0.923, 0.863], ["Hf", 0.5092, 0.2921, 0.5441], ["Hf", 0.2198, 0.307, 0.1864], ["O", 0.206, 0.0018, 0.5724], ["O", 0.8869, 0.5711, 0.1813], ["Hf", 0.4844, 0.8102, 0.681], ["O", 0.591, 0.5501, 0.1196], ["Si", 0.6293, 0.6006, 0.6648], ["Si", 0.2792, 0.089, 0.6663], ["O", 0.5444, 0.0851, 0.1853], ["O", 0.8157, 0.1208, 0.9933], ["O", 0.8699, 0.7795, 0.3182], ["O", 0.8323, 0.1726, 0.4276]]}, "structure_after_r2scan": {"lattice_angstrom": [[11.77, 0.441, 0.265], [0.441, 11.161, 0.388], [0.265, 0.388, 11.062]], "sites_fractional": [["Hf", 0.949, 0.171, 0.0226], ["Hf", 0.6985, 0.4112, 0.0487], ["O", 0.1441, 0.5574, 0.3459], ["O", 0.5301, 0.3582, 0.0827], ["Si", 0.0434, 0.0234, 0.5783], ["O", 0.8699, 0.3907, 0.7338], ["O", 0.4081, 0.8309, 0.5138], ["Hf", 0.119, 0.9801, 0.1504], ["O", 0.9063, 0.6175, 0.7745], ["O", 0.5882, 0.9439, 0.7041], ["Hf", 0.9966, 0.1592, 0.3561], ["O", 0.7393, 0.74, 0.0802], ["O", 0.6128, 0.0572, 0.9196], ["Si", 0.6161, 0.7042, 0.14], ["Si", 0.2325, 0.3602, 0.6321], ["Hf", 0.4853, 0.6875, 0.4146], ["O", 0.6793, 0.3421, 0.5438], ["O", 0.0484, 0.8225, 0.2096], ["O", 0.2809, 0.6519, 0.153], ["O", 0.3343, 0.4351, 0.2473], ["Hf", 0.5185, 0.1064, 0.7335], ["O", 0.1605, 0.1656, 0.0852], ["O", 0.1776, 0.7907, 0.4367], ["O", 0.2516, 0.6709, 0.6669], ["O", 0.1219, 0.4526, 0.5966], ["O", 0.1265, 0.2806, 0.3265], ["O", 0.7839, 0.5398, 0.9537], ["O", 0.2511, 0.2172, 0.6086], ["Hf", 0.2243, 0.1955, 0.914], ["O", 0.9225, 0.3141, 0.2646], ["Si", 0.2671, 0.5649, 0.2728], ["Hf", 0.0159, 0.8854, 0.8676], ["O", 0.3768, 0.0082, 0.6875], ["Hf", 0.5268, 0.1916, 0.0161], ["Si", 0.7429, 0.0424, 0.8563], ["O", 0.1592, 0.7857, 0.8531], ["O", 0.5009, 0.1594, 0.5611], ["O", 0.3817, 0.2016, 0.1624], ["O", 0.0433, 0.2697, 0.903], ["Si", 0.2166, 0.4583, 0.8932], ["Hf", 0.1923, 0.6197, 0.5194], ["O", 0.3779, 0.8233, 0.2813], ["O", 0.4028, 0.0553, 0.3596], ["O", 0.9863, 0.9658, 0.4653], ["Hf", 0.3618, 0.7975, 0.1104], ["O", 0.0856, 0.5051, 0.8928], ["O", 0.7164, 0.1329, 0.7344], ["O", 0.861, 0.3339, 0.0293], ["O", 0.9692, 0.0862, 0.1922], ["O", 0.5981, 0.7235, 0.284], ["Hf", 0.0174, 0.4499, 0.2863], ["O", 0.9058, 0.4425, 0.4523], ["Hf", 0.5168, 0.4253, 0.2481], ["Hf", 0.9354, 0.4397, 0.888], ["O", 0.5298, 0.2961, 0.7221], ["O", 0.1857, 0.0825, 0.7939], ["Hf", 0.8961, 0.7406, 0.1612], ["O", 0.5294, 0.5028, 0.4065], ["O", 0.1622, 0.0219, 0.3135], ["Hf", 0.7953, 0.7152, 0.8807], ["O", 0.2654, 0.9358, 0.0617], ["O", 0.7701, 0.6106, 0.5783], ["O", 0.4993, 0.2665, 0.3456], ["O", 0.041, 0.0017, 0.9839], ["O", 0.0295, 0.1624, 0.5393], ["O", 0.2653, 0.355, 0.992], ["O", 0.9394, 0.7604, 0.9745], ["Hf", 0.9204, 0.5312, 0.6042], ["Si", 0.2681, 0.7025, 0.8054], ["Hf", 0.0046, 0.8081, 0.3968], ["O", 0.238, 0.3597, 0.7818], ["O", 0.4006, 0.1588, 0.896], ["O", 0.6351, 0.4933, 0.7369], ["O", 0.3317, 0.6149, 0.3886], ["O", 0.9989, 0.9602, 0.7023], ["O", 0.5526, 0.6784, 0.5871], ["O", 0.2914, 0.5727, 0.8817], ["O", 0.1232, 0.446, 0.145], ["O", 0.661, 0.7171, 0.7714], ["O", 0.6635, 0.2955, 0.9216], ["Hf", 0.6996, 0.3224, 0.7357], ["Hf", 0.7842, 0.3354, 0.3895], ["Hf", 0.2937, 0.9299, 0.4036], ["Si", 0.4686, 0.1484, 0.2711], ["O", 0.5225, 0.7828, 0.0602], ["O", 0.692, 0.3704, 0.2375], ["O", 0.0157, 0.6647, 0.5245], ["O", 0.3831, 0.771, 0.8175], ["O", 0.341, 0.4208, 0.5653], ["O", 0.802, 0.9051, 0.845], ["Hf", 0.5046, 0.3303, 0.5406], ["Hf", 0.2271, 0.3029, 0.1785], ["O", 0.1907, 0.9959, 0.5719], ["O", 0.9171, 0.5737, 0.1981], ["Hf", 0.4798, 0.8329, 0.6787], ["O", 0.5962, 0.562, 0.1276], ["Si", 0.6593, 0.6189, 0.6691], ["Si", 0.2533, 0.0777, 0.6654], ["O", 0.5729, 0.1077, 0.1771], ["O", 0.8317, 0.104, 0.937], ["O", 0.859, 0.7846, 0.3276], ["O", 0.833, 0.1719, 0.4178]]}, "run_times": ["r²SCAN and HSE06 on the channel in our DFT code, 2 runs (3 to 12 atoms): 10 to 58 s each on 16 vCPUs (AMD EPYC).", "melt, quench and vibrations of the glass with PET-MAD, 6 runs (102 atoms): 1,969 to 2,621 s each on 4 vCPUs (AMD EPYC).", "r²SCAN relaxation of the glass in our DFT code, 6 runs (102 atoms): 174 to 953 s each on 16 vCPUs (AMD EPYC, Intel Xeon).", "levels of the glass in our DFT code, once with HSE06 and twice with dielectric-dependent PBE0, 6 runs (102 atoms): 341 to 704 s each on 16 vCPUs (AMD EPYC, Intel Xeon).", "melt and quench of the film with PET-MAD, 16 runs (132 atoms): 1,466 to 2,608 s each on 4 vCPUs (AMD EPYC).", "relaxation of the sheet on the film with PET-MAD and D3, 16 runs (168 atoms): 446 to 769 s each on 4 vCPUs (AMD EPYC).", "r²SCAN+rVV10 relaxation of the stack in our DFT code, 16 runs (168 atoms): 84 to 420 s each on 16 vCPUs (AMD EPYC, Intel Xeon)."]}